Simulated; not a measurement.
{"formula": "RbCeTa2O7", "space_group": "P4/mmm", "property": "magnetic ground state among collinear orders", "method": {"name": "r²SCAN+U (U = 1 eV on Ce)", "program": "dft", "known_error": "On oxides and halides of Ce and uranium we have tested it on only two measured magnets, which are too few to give its error."}, "notes": ["The moments are spins alone, and a site's is that within a sphere whose radius is about 0.4 of its atom's shortest bond.", "The values with spin–orbit coupling rest on a further run, with no atom moved and the spins started along c. All the others leave it out. A small change in Ce's spin doesn't show that the coupling matters little.", "In our tests on UO₂, CeO₂ and CeF₃, the gap in r²SCAN+U was about 1 to 3 eV too narrow (against the measured gaps in Chen and Kaltsoyannis, J. Phys. Chem. C 126, 11426, 2022; Lukens et al., Chemical Science, 2023; and Itoh et al., Journal of Luminescence, 2009)."], "caution": "Some of these results are doubtful; see the notes after them.", "values": {"magnetic_order": "antiferromagnetic", "kind_of_order_is_decided_in_this_method": true, "net_moment_μB_per_formula_unit": 0.0, "site_moments_μB": {"Ce": [0.96, -0.96]}, "with_spin_orbit": {"sizes_of_spin_moments_μB": {"Ce": 0.95}}, "without_it_on_the_same_k_points": {"sizes_of_spin_moments_μB": {"Ce": 0.96}}, "list_of_orders": [{"order": "the ground state's order (spins opposed in all of the Ce–Ce pairs at 3.87 Å, none at 5.48 Å and all at 11.19 Å)", "energy_meV_per_magnetic_atom": -1.0}, {"order": "spins opposed in all of the Ce–Ce pairs at 3.87 Å, none at 5.48 Å and none at 11.19 Å", "energy_meV_per_magnetic_atom": -0.8}, {"order": "spins opposed in half of the Ce–Ce pairs at 3.87 Å, all at 5.48 Å and all at 11.19 Å", "energy_meV_per_magnetic_atom": -0.6}, {"order": "spins opposed in half of the Ce–Ce pairs at 3.87 Å, all at 5.48 Å and none at 11.19 Å", "energy_meV_per_magnetic_atom": -0.4}, {"order": "parallel spins", "energy_meV_per_magnetic_atom": 0}]}, "structure": {"cell": {"a": 3.874, "c": 11.194}, "sites": [["Rb", "1a", 0, 0, 0], ["Ce", "1b", 0, 0, 0.5], ["Ta", "2h", 0.5, 0.5, 0.2978], ["O", "1d", 0.5, 0.5, 0.5], ["O", "2h", 0.5, 0.5, 0.1384], ["O", "4i", 0, 0.5, 0.3365]], "relaxed_in": "r²SCAN+U (U = 1 eV on Ce)", "starting_structure": "a calculated one, made by putting other elements into a structure from the Materials Project or the Crystallography Open Database and relaxing it with the learned potential PET-OMat"}, "ground_state": {"method": "r²SCAN+U", "program": "dft", "energy_above_hull_meV_per_atom": 28}, "notes_on_the_results": {"notes": ["By their coarse meshes of k-points, the list's energies can be several meV off.", "Spins are opposed in all of the Ce–Ce pairs at 3.87 Å and in none at 5.48 Å. The spins form alternating (111) layers, 2.7 Å apart. The pairs that O bridges at over 140° are Ce–O–Ce at 5.48 Å (180°), all parallel.", "This is the lowest state found from seven collinear starts. The list's distances and energies, per Ce, are from rougher runs with fewer k-points, on the structure relaxed from parallel spins. With the full k-points, and relaxed only where that promised a gain, this state lies 0.8 meV per Ce below parallel spins. Relaxing this order promised next to no gain, so its structure is the one to which the parallel start relaxed. The list leaves out further states, from 0.0 up.", "The electrons with a U may settle in several states, and this is the lowest that a search found in this cell. The moment on Ce is the spin alone, without the orbital moment, which opposes the spin and is usually larger. A run that starts from free atoms' orbitals, with high parallel spins, ends instead in a metal. That lies 39 meV per atom above the lowest state that a search of the orbitals finds, with both on a starting guess that a learned potential had relaxed and DFT hadn't."]}}